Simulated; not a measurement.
{"formula": "Mn2NbGa", "space_group": "P4/mmm", "property": "plasma frequency and Fermi velocity", "method": {"name": "r²SCAN", "program": "The DFT code and BoltzTraP2 26.3.1", "known_error": "In our tests on 28 metals, its plasma frequencies missed the measured ones by 13% in the median and were mostly too high, most of all in the magnets Fe and FeSn, at 1.7 and 2.6 times the measured."}, "notes": ["BoltzTraP2 interpolated the bands from 308 irreducible k-points. The sums over the Fermi surface are at 300 K, without spin–orbit coupling. The plasma frequency is Drude's, unscreened. All electrons are taken to have one mean free path λ, which isn't calculated. Correlations that make electrons heavier are left out.", "These are the figures of the magnetic order that is given, and can change much with that order.", "The remaining notes are on the crystal's structure and ground state.", "r²SCAN can give a metal moments that are too large, or that the real one lacks, and can choose the wrong order.", "r²SCAN's large moments on Mn made several metals' volumes over 5% too large in our tests."], "caution": "The crystal's structure or ground state is in some doubt; see the notes after the results.", "values": {"plasma_frequency_eV": 4.25, "rms_fermi_velocity_1e5_m_per_s": 4.13, "resistivity_times_mean_free_path_1e-16_ohm_m2": 11.8, "lowest_plasma_frequency_eV": 3.71, "highest_plasma_frequency_eV": 5.17, "resistivity_times_mean_free_path_along_best_axis_1e-16_ohm_m2": 8.64, "resistivity_times_mean_free_path_along_worst_axis_1e-16_ohm_m2": 14.4, "spin_polarisation_of_current_percent": 24}, "structure": {"cell": {"a": 4.224, "c": 3.324}, "sites": [["Mn", "2e", 0, 0.5, 0.5], ["Nb", "1a", 0, 0, 0], ["Ga", "1c", 0.5, 0.5, 0]], "relaxed_in": "r²SCAN", "starting_structure": "a calculated one from the Alexandria database"}, "ground_state": {"method": "r²SCAN", "program": "dft", "energy_above_hull_meV_per_atom": 111, "magnetic_order": "ferrimagnetic"}, "notes_on_the_results": {"notes": ["The plasma frequency is 3.71 eV in the ab plane and 5.17 along c, with a root mean square of 4.25.", "The resistivity times λ is 14.4 × 10⁻¹⁶ Ω m² in the ab plane and 8.64 along c, with a harmonic mean of 11.8.", "The mean plasma frequency is 3.35 eV for the majority spin and 2.62 eV for the minority spin, which add in squares. In these sums the two spins have 0.33 and 0.27 states per eV and atom, with root-mean-square velocities of 4.37 and 3.80 × 10⁵ m/s. With one relaxation time, the current's spin polarisation is 24%, in favour of the majority spin.", "The remaining notes are on the crystal's structure and ground state.", "Another structure of this formula, one from the Materials Project in space group Fm-3m, lies 60 meV per atom below the crystal."]}, "run_times": {"this_property": ["r²SCAN single point with band energies, 3 runs (4 atoms, 3,872 k-points, spin-polarised): from 11 s (bands at 308 k-points) to 14 s (bands at 125 k-points) on 16 vCPUs (AMD EPYC), summing to 37 s.", "BoltzTraP2, band interpolation and Boltzmann transport, 2 runs (4 atoms): 5 s (13 bands, 125 irreducible k-points) and 8 s (12 bands, 308 irreducible k-points) on 4 vCPUs (AMD EPYC).", "Together these used 11 vCPU-minutes."]}}